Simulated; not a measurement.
{"formula": "Tl3HfF7", "space_group": "R3m", "property": "Bader charges", "method": {"name": "r²SCAN, with Bader's analysis of the density", "program": "our DFT code", "known_error": "In our tests on over 100 crystals, our DFT code's and VASP's mean charges of an element differed by 0.01 e in the median, and by about 0.3 e at most, in perchlorates, where our DFT code's match a calculation with all the electrons."}, "notes": ["A Bader charge is not an oxidation state: in a salt it's usually smaller, and in an alloy it also counts how the atoms share the space.", "Our own script averages the atoms' charges, and gives any maximum of the density on a bond between two like atoms of a non-metal or metalloid to those atoms.", "The values leave out spin–orbit coupling.", "The remaining notes are on the crystal's structure and ground state.", "The gap of a halide in r²SCAN is typically 25 to 35% too narrow, by our tests.", "With spin–orbit coupling a gap in r²SCAN is usually too narrow, so it needn't be nearer the real one than the gap without."], "structure": {"cell": {"a": 8.084, "c": 10.962}, "sites": [["Tl", "9b", 0.1565, 0.8435, 0], ["Hf", "3a", 0, 0, 0.6276], ["F", "3a", 0, 0, 0.4335], ["F", "9b", 0.113, 0.887, 0.7451], ["F", "9b", 0.1909, 0.8091, 0.2421]], "relaxed_in": "r²SCAN", "starting_structure": "a calculated one from the Alexandria database"}, "values": {"mean_charges_e": {"Tl": 0.88, "Hf": 2.91, "F": -0.79}, "mean_basin_volumes_Å3": {"Tl": 29.6, "Hf": 9.8, "F": 15.1}}, "ground_state": {"method": "r²SCAN", "program": "our DFT code", "energy_above_hull_meV_per_atom": 2, "magnetic_order": "none"}, "run_times": {"this_property": ["Our DFT code, r²SCAN single point with Bader charges (11 atoms, 200 k-points): 25 s on 4 vCPUs (Intel Xeon)."]}}